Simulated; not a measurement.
{"formula": "MnBr2·4H2O", "space_group": "P2_1/c", "property": "orbital make-up of the electronic states", "method": {"name": "r²SCAN+U+rVV10 (U = 1.7 eV on Mn), with Löwdin's projections of the states", "program": "our DFT code", "known_error": "In our tests on eleven compounds of Cr to Ni, VASP's U, which acts on other orbitals than our DFT code's, gave the d states 1 to 9 points more of the valence edge, in one made the lowest empty state another band's, and moved the d states' centre up by up to 0.4 eV and the anion's p down by up to 0.6 in the five where those were compared, while another choice of orbitals often changes a share by 10 to 60% of itself."}, "notes": ["Our DFT code projects the states on free atoms' orbitals, made orthogonal by Löwdin's method, and our own script averages over energy, so counts and shares are approximate.", "A shell's centre is the mean energy of the middle 80% of its filled states, over all its element's atoms, and its marks are the means around their 10% and 90% points. Its count includes its share of the bonds, so a formally empty shell has one too.", "What a shell has below the lowest energy that is counted, as in the 2s bands of N, O and F, is left out, so its count can be short.", "Energies are from the valence-band top, and states are counted down to −12 eV. A shell may have gaps between its marks, so its centre is a mean and needn't be a level. Weight in a distant band can pull a mark far out, and the centre too.", "The U lowers the filled states of the shell that it acts on and raises the empty ones, so these figures depend on its size.", "The shares of the highest filled and the lowest empty state are means over any states that are degenerate with them. Those within 0.3 eV can differ, since a flatter band nearby can outweigh that state.", "These states are calculated without spin–orbit coupling, which would split Br 4p.", "The remaining notes are on the crystal's structure and ground state.", "In our tests on oxides of divalent Mn or Ni, the gap in r²SCAN with a U was mostly too narrow, by up to 1.8 eV.", "r²SCAN+U+rVV10 can choose the wrong magnetic order, or give one to a crystal that really has none."], "caution": "Some of these results are doubtful; see the notes after them.", "structure": {"cell": {"a": 6.191, "b": 9.553, "c": 12.158, "beta": 110.39}, "sites": [["Mn", "4e", 0.2525, 0.1603, 0.2383], ["O", "4e", 0.0413, 0.6134, 0.1994], ["O", "4e", 0.168, 0.5325, 0.6401], ["O", "4e", 0.4767, 0.7235, 0.3309], ["O", "4e", 0.4873, 0.0211, 0.3666], ["H", "4e", -0.0087, 0.1495, 0.3804], ["H", "4e", 0.0133, 0.5695, 0.6023], ["H", "4e", 0.0615, 0.513, 0.1906], ["H", "4e", 0.2713, 0.5787, 0.6067], ["H", "4e", 0.3208, 0.6877, 0.2888], ["H", "4e", 0.3796, 0.5463, 0.0658], ["H", "4e", 0.4883, 0.1956, 0.087], ["H", "4e", 0.4904, 0.5798, 0.8539], ["Br", "4e", 0.0363, 0.6901, 0.9375], ["Br", "4e", 0.355, 0.1349, 0.8923]], "relaxed_in": "r²SCAN+U+rVV10 (U = 1.7 eV on Mn)", "starting_structure": "a measured one from the Crystallography Open Database"}, "values": {"filled_shells": {"Mn 3d": {"electrons_per_atom": 5.2, "centre_eV": -2.2, "lower_mark_eV": -4.6, "upper_mark_eV": -0.2}, "O 2p": {"electrons_per_atom": 5.0, "centre_eV": -5.3, "lower_mark_eV": -8.5, "upper_mark_eV": -2.3}, "H 1s": {"electrons_per_atom": 0.4, "centre_eV": -7.95, "lower_mark_eV": -8.7, "upper_mark_eV": -4.2}, "Br 4p": {"electrons_per_atom": 5.6, "centre_eV": -1.43, "lower_mark_eV": -2.7, "upper_mark_eV": -0.6}}, "shares_within_0.3_eV_of_the_valence_band_top_percent": {"Mn 3d": 42, "Br 4p": 40, "O 2p": 14, "H 1s": 1, "the rest": 3}, "shares_within_0.3_eV_of_the_conduction_band_bottom_percent": {"H 1s": 41, "Br 4p": 2, "O 2p": 2, "Mn 3d": 1, "the rest": 55}, "shares_of_the_highest_filled_state_percent": {"Br 4p": 50, "Mn 3d": 37, "O 2p": 9, "H 1s": 1, "the rest": 3}, "shares_of_the_lowest_empty_state_percent": {"H 1s": 42, "O 2p": 1, "Br 4p": 1, "the rest": 56}}, "ground_state": {"method": "r²SCAN+U+rVV10", "program": "our DFT code", "energy_above_hull_meV_per_atom": 0, "magnetic_order": "antiferromagnetic", "kind_of_order_is_decided_in_this_method": false}, "notes_on_the_results": {"notes": ["The rest of the states lies in shells that aren't named, such as most elements' outer s, or in no orbital, as between the atoms. At the conduction-band bottom it is so large that the named shells are a poor description. Most metals' empty p shells aren't projected on, so their neighbours' counts and shares take in part of that weight.", "The remaining notes are on the crystal's structure and ground state.", "Its volume ends 6% smaller than in the measured structure from which it began. The calculation leaves out thermal and zero-point expansion.", "The magnetic order is undecided, since the lowest states are too close to rank with confidence.", "The gap depends on the order: in r²SCAN+U+rVV10 and on the same k-points, another state, with a net moment of 2.5 μB per formula unit, has a gap that is 0.22 eV narrower."]}, "run_times": {"this_property": ["Our DFT code, r²SCAN+U+rVV10 single point with density of states (60 atoms, 36 k-points, 270-point k-mesh for the density of states, spin-polarised): 8.2 min on 16 vCPUs (AMD EPYC)."]}}